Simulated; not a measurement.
{"material": "amorphous Ga₄₃Sn₄₀Zn₁₇ oxide", "family": "amorphous oxide semiconductors", "design": {"base": "Ga", "second": "Sn", "second_percent": 40, "third": "Zn", "third_percent": 17, "fourth": null, "fourth_percent": 0}, "nominal_atomic_percent": {"Ga": 16.44, "O": 61.76, "Sn": 15.3, "Zn": 6.5}, "method": "One cell of this glass, which learned potentials quenched from the melt and DFT then relaxed. One cell's values scatter about the glass's. Springs kept the hot anions from pairing. So fast a quench leaves more disorder than a real glass has, and the composition may really crystallise or unmix. VASP then calculated the cells in r²SCAN+rVV10 at one k-point, without spin. A cell counts as relaxed if no force is over 0.15 eV/Å. A learned potential proposes how the ions follow a strain or a field, and directions in which it slides are pinned. That can leave one cell's modulus a fifth too high. The moduli are Voigt's averages, an upper bound. Neighbours are counted within 1.32 times the cation's usual distance to its three nearest anions, and their means are over the cations. The mean bond length averages each kind of bond's median. The formation energy is from the elements' crystals and molecules, whose runs had their own cutoff and k-meshes, with no correction. The electrons' responses are plain r²SCAN's. The spectrum is of independent electrons on a finer mesh, with the empty bands raised by HSE06's shift. Tauc's line is fitted where α is 30,000 to 200,000 per cm, and no gap is given where it ends well below the cells' lowest transitions. The index is at 633 nm, from ε∞ in a finite field, with that spectrum's dispersion.", "check_against_measurements": {"summary": "Against measurements on dense films and bulk glasses of oxides and oxynitrides, this method's mean error, and its root-mean-square error in a change, were: density 1% low and 5% (45 cases); Young's modulus 18% low and 21% (29 cases); index 1% high and 3% (34 cases); dielectric constant κ 3% low and 37% (76 cases); Tauc gap 13% low and 23% (31 cases, and 1 with no value). Over amorphous materials of all sorts, they were 1% high and 2% for 50 bond lengths, and 1% high and 13% for 53 coordination numbers. No formation energy or thermal conductivity was compared.", "properties": {"density": {"bar": "met", "least_change_taken_as_resolved": "12%"}, "Young's modulus": {"bar": "missed, with an error in a change of 21% (23% among films), against a bar of 11% and 64% for predicting no change", "least_change_taken_as_resolved": "26%"}, "refractive index": {"bar": "missed, with an error in a change of 4.1% among films, against a bar of 3.5% and 19% for predicting no change", "least_change_taken_as_resolved": "7%"}, "dielectric constant κ": {"bar": "missed, with an error in a change of 37% (45% among films), against a bar of 15% and 90% for predicting no change", "least_change_taken_as_resolved": "57%"}, "mean bond length": {"bar": "missed, with an error in a change of 2.7% among films, against a bar of 2% and 22% for predicting no change", "least_change_taken_as_resolved": "4%"}, "mean coordination number": {"bar": "missed, with an error in a change of 13% (15% among films), against a bar of 10% and 69% for predicting no change", "least_change_taken_as_resolved": "17%"}}}, "atoms_in_the_cell": {"Ga": 16, "O": 60, "Sn": 15, "Zn": 6}, "density_g_per_cm3": 5.93, "youngs_modulus_gpa": 128.295, "mean_coordination": 5.108, "mean_bond_length_angstrom": 1.998, "formation_energy_ev_per_atom": -1.836, "bulk_modulus_gpa": 108.365, "shear_modulus_gpa": 49.242, "failures": [], "structure_from_the_learned_potential": {"cubic_cell_side_angstrom": 10.615, "positions_angstrom": {"Ga": [[2.436, 3.654, 0.673], [3.726, 0.671, 10.466], [6.696, 4.498, 3.465], [8.422, 3.151, 8.774], [9.21, 4.416, 5.497], [8.278, 10.558, 4.84], [7.147, 2.286, 5.965], [6.604, 9.029, 7.016], [3.46, 8.042, 5.904], [8.94, 5.177, 0.836], [0.893, 7.922, 7.877], [2.072, 1.873, 5.489], [3.344, 9.168, 2.701], [8.796, 7.501, 4.57], [6.913, 7.223, 1.705], [5.821, 10.265, 1.65]], "O": [[7.547, 6.593, 3.383], [2.496, 9.977, 9.695], [2.431, 8.655, 4.454], [7.478, 7.81, 8.189], [10.476, 0.894, 0.907], [6.582, 0.811, 4.946], [1.695, 7.161, 9.378], [0.462, 7.019, 6.38], [2.497, 7.688, 1.565], [10.615, 5.824, 1.062], [10.527, 7.618, 3.766], [10.075, 8.838, 0.714], [0.108, 4.522, 4.625], [2.59, 8.809, 7.32], [9.366, 10.121, 3.35], [2.505, 3.483, 6.32], [4.198, 9.491, 0.86], [6.985, 2.331, 7.796], [5.625, 2.981, 2.871], [5.634, 5.953, 1.387], [1.56, 3.747, 9.636], [10.067, 9.609, 5.827], [7.131, 9.011, 1.918], [7.752, 2.081, 10.211], [3.626, 1.586, 8.806], [8.444, 6.183, 5.812], [10.451, 9.387, 8.613], [2.952, 2.333, 3.788], [0.886, 3.245, 1.636], [5.263, 8.059, 6.12], [8.073, 6.818, 0.333], [4.616, 10.61, 3.025], [9.821, 1.771, 8.71], [4.815, 7.211, 9.585], [2.918, 1.825, 0.994], [3.306, 5.244, 0.615], [3.048, 6.243, 5.86], [7.585, 8.805, 5.165], [7.022, 4.968, 8.963], [9.074, 4.2, 7.323], [0.755, 1.117, 4.344], [5.28, 2.942, 5.685], [8.941, 1.454, 5.799], [5.153, 3.462, 10.552], [7.28, 0.957, 2.053], [2.295, 5.467, 3.314], [9.455, 4.154, 10.018], [5.202, 5.398, 4.279], [7.947, 9.992, 10.201], [5.322, 10.133, 8.052], [7.897, 10.342, 7.542], [3.602, 0.649, 5.696], [7.745, 4.185, 1.859], [7.708, 3.678, 4.793], [1.679, 10.12, 2.466], [5.572, 0.816, 0.11], [4.254, 4.689, 8.018], [9.857, 6.748, 8.789], [1.382, 0.898, 7.045], [4.652, 7.839, 3.112]], "Sn": [[0.621, 9.656, 4.227], [3.866, 6.114, 2.39], [9.969, 0.428, 7.28], [4.809, 1.585, 4.216], [8.255, 5.991, 7.808], [6.544, 2.645, 1.08], [5.162, 5.265, 9.789], [8.868, 8.287, 9.688], [1.238, 6.103, 4.835], [1.507, 1.577, 2.492], [8.804, 10.4, 1.443], [3.219, 8.079, 10.284], [6.787, 0.684, 8.992], [4.199, 4.584, 5.993], [3.26, 0.074, 7.59]], "Zn": [[0.662, 10.166, 10.331], [5.985, 7.402, 4.461], [0.515, 7.453, 1.771], [2.816, 3.301, 8.265], [0.616, 5.507, 9.823], [10.595, 2.578, 10.413]]}}, "structure_relaxed_by_dft": {"cubic_cell_side_angstrom": 10.596, "positions_angstrom": {"Ga": [[2.42, 3.664, 0.682], [3.715, 0.679, 10.45], [6.686, 4.511, 3.451], [8.394, 3.153, 8.763], [9.196, 4.374, 5.474], [8.241, 10.546, 4.816], [7.115, 2.282, 5.961], [6.592, 9.009, 7.006], [3.451, 8.032, 5.883], [8.937, 5.167, 0.839], [0.881, 7.899, 7.85], [2.045, 1.886, 5.482], [3.336, 9.163, 2.692], [8.796, 7.484, 4.569], [6.909, 7.205, 1.702], [5.813, 10.246, 1.652]], "O": [[7.552, 6.561, 3.371], [2.486, 9.967, 9.671], [2.43, 8.656, 4.434], [7.485, 7.788, 8.166], [10.45, 0.896, 0.916], [6.541, 0.794, 4.949], [1.717, 7.144, 9.346], [0.435, 6.967, 6.364], [2.497, 7.679, 1.565], [0.022, 5.807, 1.069], [10.525, 7.592, 3.756], [10.052, 8.823, 0.714], [0.122, 4.474, 4.602], [2.564, 8.803, 7.293], [9.344, 10.076, 3.349], [2.483, 3.503, 6.308], [4.196, 9.476, 0.848], [6.945, 2.325, 7.794], [5.596, 2.984, 2.864], [5.64, 5.918, 1.394], [1.555, 3.739, 9.616], [10.069, 9.568, 5.832], [7.127, 8.994, 1.928], [7.748, 2.077, 10.21], [3.629, 1.594, 8.786], [8.413, 6.149, 5.79], [10.427, 9.369, 8.6], [2.93, 2.335, 3.778], [0.861, 3.257, 1.644], [5.251, 8.032, 6.12], [8.068, 6.809, 0.324], [4.599, 0.004, 3.019], [9.79, 1.754, 8.703], [4.837, 7.21, 9.588], [2.908, 1.831, 1.004], [3.311, 5.246, 0.602], [3.026, 6.235, 5.841], [7.568, 8.782, 5.163], [7.021, 4.956, 8.923], [9.084, 4.177, 7.305], [0.729, 1.117, 4.336], [5.252, 2.941, 5.681], [8.92, 1.453, 5.786], [5.155, 3.452, 10.523], [7.276, 0.961, 2.075], [2.308, 5.43, 3.301], [9.446, 4.157, 9.989], [5.193, 5.404, 4.282], [7.917, 9.968, 10.19], [5.307, 10.116, 8.04], [7.89, 10.323, 7.537], [3.582, 0.65, 5.682], [7.742, 4.166, 1.856], [7.682, 3.658, 4.775], [1.664, 10.114, 2.449], [5.566, 0.825, 0.118], [4.254, 4.708, 8.0], [9.862, 6.737, 8.775], [1.371, 0.904, 7.041], [4.658, 7.83, 3.104]], "Sn": [[0.621, 9.64, 4.217], [3.867, 6.111, 2.383], [9.948, 0.424, 7.266], [4.783, 1.589, 4.211], [8.278, 5.975, 7.785], [6.532, 2.64, 1.089], [5.17, 5.258, 9.768], [8.856, 8.276, 9.666], [1.233, 6.066, 4.812], [1.481, 1.585, 2.488], [8.786, 10.382, 1.444], [3.221, 8.069, 10.262], [6.779, 0.679, 8.986], [4.184, 4.589, 5.982], [3.247, 0.081, 7.576]], "Zn": [[0.658, 10.156, 10.31], [5.994, 7.401, 4.457], [0.517, 7.446, 1.762], [2.814, 3.301, 8.251], [0.633, 5.5, 9.805], [10.563, 2.576, 10.394]]}}, "run_times": ["melt and quench on the learned potential PET-MAD-S 1.6 (with VASP's single points, to correct its pressure), 6 runs (97 to 99 atoms): 1,923 to 4,166 s each on 16 vCPUs (AMD EPYC, Intel Xeon).", "r²SCAN+rVV10 relaxation in VASP, 6 runs (97 to 99 atoms): 581 to 2,759 s each on 16 vCPUs (AMD EPYC, Intel Xeon).", "r²SCAN response to a field in VASP, 4 runs (97 to 99 atoms): 1,296 to 2,494 s each on 16 vCPUs (AMD EPYC, Intel Xeon).", "r²SCAN+rVV10 force constants in VASP, 4 runs (97 to 99 atoms): 1,355 to 2,909 s each on 16 vCPUs (AMD EPYC, Intel Xeon).", "r²SCAN+rVV10 elastic constants in VASP, 5 runs (97 to 99 atoms): 1,917 to 3,526 s each on 16 vCPUs (AMD EPYC).", "HSE06 levels in VASP, 4 runs (97 to 99 atoms): 252 to 384 s each on 16 vCPUs (AMD EPYC, Intel Xeon).", "r²SCAN optical spectrum in VASP, 4 runs (97 to 99 atoms): 1,491 to 2,158 s each on 16 vCPUs (AMD EPYC, Intel Xeon).", "r²SCAN+rVV10 elastic constants in VASP, with no result: 4,340 s on 16 vCPUs (AMD EPYC)."]}